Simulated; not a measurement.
{"formula": "AlICl6", "space_group": "P2_1", "property": "effective masses", "method": {"name": "r²SCAN+rVV10 without spin–orbit coupling or phonons, as the bare bands' conductivity masses, averaged over each edge's carriers at 300 K", "program": "The DFT code and BoltzTraP2 26.3.1"}, "notes": ["A carrier's mass is the harmonic mean over directions.", "The distance to the next band is the least at one k-point, among the states within 0.1 eV of the edge.", "Spin–orbit coupling on its heavy atoms can change the masses markedly.", "Coordinates of k are in the reciprocal axes of the conventional cell.", "The remaining notes are on the crystal's structure and ground state.", "The gap of a halide in r²SCAN+rVV10 is typically 25 to 35% too narrow, by our tests.", "With spin–orbit coupling a gap in r²SCAN+rVV10 is usually too narrow, so it needn't be nearer the real one than the gap without."], "caution": "Some of these results are doubtful; see the notes after them.", "values": {"electron_mass_mₑ": 8.0, "electron_masses_by_direction_mₑ": {"at 2° from c": 3.8, "along b": 13, "at 2° from the normal to the bc plane": 28}, "electron_density_of_states_mass_mₑ": 9.1, "effective_density_of_conduction_states_at_300_K_per_cm3": 6.9e+20, "conduction_bottom_at": "near k = (0.28, 0, −0.04)", "distance_to_the_next_conduction_band_eV": 0.0, "hole_mass_mₑ": 4.7, "hole_masses_by_direction_mₑ": {"normal to the bc plane": 3.8, "along b": 4.4, "along c": 6.7}, "hole_density_of_states_mass_mₑ": 4.3, "effective_density_of_valence_states_at_300_K_per_cm3": 2.2e+20, "valence_top_at": "Γ", "distance_to_the_next_valence_band_eV": 0.0}, "structure": {"cell": {"a": 6.052, "b": 10.849, "c": 6.981, "beta": 97.88}, "sites": [["Al", "2a", 0.0867, 0, 0.0215], ["I", "2a", 0.4856, 0.3422, 0.3062], ["Cl", "2a", 0.1888, 0.1272, 0.8224], ["Cl", "2a", 0.1932, 0.8138, 0.9521], ["Cl", "2a", 0.1998, 0.04, 0.315], ["Cl", "2a", 0.2005, 0.3868, 0.4915], ["Cl", "2a", 0.2778, 0.4924, 0.0007], ["Cl", "2a", 0.3053, 0.714, 0.4681]], "relaxed_in": "r²SCAN+rVV10", "starting_structure": "a measured one from the Crystallography Open Database"}, "ground_state": {"method": "r²SCAN+rVV10", "program": "dft", "energy_above_hull_meV_per_atom": 9, "magnetic_order": "none"}, "notes_on_the_results": {"on_the_method": {"known_error": "We have no test on bands as narrow as its electrons' and holes', whose masses depend strongly on the functional, and whose real carriers often hop as small polarons."}}, "run_times": {"this_property": ["r²SCAN+rVV10 single point with band energies, 5 runs (16 atoms, 24 k-points): from 12 s (bands at 42 k-points) to 1.8 min (bands at 320 k-points) on 16 vCPUs, summing to 5.3 min.", "r²SCAN+rVV10 single point with band energies, 2 runs (16 atoms, 24 k-points): 32 s (bands at 5 k-points) and 32 s (bands at 2 k-points) on 4 vCPUs (AMD EPYC).", "BoltzTraP2, band interpolation and Boltzmann transport (16 atoms, 6 bands, 491 irreducible k-points): 14 s on 4 vCPUs (AMD EPYC).", "Together these used 90 vCPU-minutes."]}}